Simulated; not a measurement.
{"formula": "NaCuPO4", "space_group": "P2_12_12_1", "property": "lattice thermal conductivity", "of": {"temperature_K": 600}, "method": {"name": "the phonons' Boltzmann equation with three-phonon, four-phonon and isotope scattering but none by spins, and wave-like tunnelling between branches, on forces from r²SCAN", "program": "The DFT code, phono3py 4.13 and FourPhonon 1.3, with our own scripts for the force constants", "known_error": "In our tests near 300 K, some in PBEsol, crystals that were too anharmonic for this method or had imaginary modes came out at 0.3 to 4 times the measured value."}, "notes": ["The crystal is taken as perfectly ordered, and any mixing of its elements on one kind of site, as in a solid solution, would usually lower the conductivity, and greatly if their masses differ widely.", "The forces are those of the antiferromagnetic state that was calculated, at 0 K. Heat that the spins carry is left out, and so is their scattering of phonons. That scattering would lower the lattice's part, above all where the spins are disordered. In our test at 300 K, MnF₂, MnO and MnTe, and NiO and Fe₂O₃ with a U, came out at 0.7 to 1.4 times their measured conductivities, but Cr₂O₃ at 3.4 times.", "An element's sites are numbered in the order in which the structure lists them.", "Wavevectors q are in the reciprocal axes of the conventional cell.", "The remaining notes are on the crystal's structure and ground state.", "A real form can lie above another if it is made at high pressure or temperature. DFT can also misrank two forms, as r²SCAN puts rutile above anatase, and hcp Co above bcc.", "r²SCAN can choose the wrong magnetic order, or give one to a crystal that really has none."], "caution": "Some of these results are doubtful; see the notes after them.", "structure": {"cell": {"a": 4.777, "b": 7.174, "c": 9.702}, "sites": [["Na", "4a", 0.0177, 0.2302, 0.1869], ["Cu", "4a", -0.0048, 0.0646, 0.5451], ["P", "4a", 0.0694, 0.9762, 0.8675], ["O", "4a", 0.1684, 0.037, 0.7234], ["O", "4a", 0.202, 0.7809, 0.8949], ["O", "4a", 0.2131, 0.1077, 0.9728], ["O", "4a", 0.2496, 0.5215, 0.1212]], "relaxed_in": "r²SCAN", "starting_structure": "a calculated one from the Materials Project"}, "values": {"conductivity_W_per_m_K": null}, "ground_state": {"method": "r²SCAN", "program": "dft", "energy_above_hull_meV_per_atom": 6, "magnetic_order": "antiferromagnetic"}, "notes_on_the_results": {"notes": ["The conductivity isn't settled, since at 600 K the calculated widths of its phonons are on average 9.1% of their frequencies, and we trust this perturbation theory only up to 8%. The fitted force constants give no imaginary phonon.", "The solution itself came to 1.18 W/(m K), as a mean over directions. That and the figures below may be far off, and count as no values. In our tests, crystals that were too anharmonic mostly came out at 0.4 to 0.9 times their measured conductivities, but CuI at 4 times. The force constants were fitted to the forces in 70 randomly displaced supercells, with Born charges found by perturbation theory with PBEsol+U, on the crystal as relaxed in that, with a U of 7 eV on Cu.", "By direction, the solution came to 1.26 W/(m K) along a, 0.90 along b and 1.36 along c.", "The heat capacity is 3.09 MJ/(m³ K). In displacements as large as classical thermal motion's, the cubic forces are 21% of the harmonic ones. The strongest bonds set that figure, which says little of a loosely held atom. Over all the modes, most of which carry little heat, the phonons' widths are on average 9.1% of their frequencies. Four-phonon collisions make 24% of the scattering of those that carry the heat.", "Half of the heat is carried by phonons below 56 cm⁻¹, and nine tenths below 311, in a spectrum that reaches 1130 and whose widest gap runs from 640 to 935. Half is carried by free paths of over 3.9 nm, in modes that hold 0.57% of the heat capacity. Half is carried by phonons that are faster than 2.6 km/s, and half by those that live longer than 1.3 ps. These medians follow whichever modes still carry the heat, so more scattering can raise them.", "By frequency, in steps of 200 cm⁻¹ from zero, the shares of the heat are 86, 4, 2, 0, 1 and 7%. By branch, counted from the lowest at each wavevector, the first 6 carry 21, 26, 18, 6, 3 and 2%, and the other 78 together 24%.", "These are the 8 modes with the largest shares of the heat on this mesh of 225 wavevectors, each with its number of equivalent wavevectors, its frequency, speed and lifetime, and their joint share: branch 3 at q = (1/9, 0, 0), ×2, 46 cm⁻¹, 5.7 km/s, 3.8 ps, 4.4%; branch 2 at q = (1/9, 0, 1/5), ×4, 37 cm⁻¹, 3.2 km/s, 6.0 ps, 3.8%; branch 2 at q = (0, 0, 1/5), ×2, 24 cm⁻¹, 3.3 km/s, 11 ps, 3.7%; branch 2 at q = (1/9, 0, 0), ×2, 26 cm⁻¹, 3.3 km/s, 8.7 ps, 3.5%; branch 2 at q = (1/9, 1/5, 1/5), ×8, 47 cm⁻¹, 3.1 km/s, 2.7 ps, 3.1%; branch 3 at q = (0, 1/5, 1/5), ×4, 56 cm⁻¹, 4.6 km/s, 1.9 ps, 2.9%; branch 1 at q = (0, 0, 1/5), ×2, 20 cm⁻¹, 2.9 km/s, 9.2 ps, 2.3%; branch 1 at q = (1/9, 1/5, 1/5), ×8, 36 cm⁻¹, 2.5 km/s, 2.8 ps, 2.1%. The modes nearest Γ also stand for the longer waves that the mesh misses, so their shares, and those of the lowest frequencies, depend on the mesh. The four-phonon rates are sampled at random, so the lifetime and share of a mode that is scattered mostly that way can be far off.", "It would be 20% higher without four-phonon scattering, the same with one isotope of each element, and the same by relaxation times, which treat every collision as resisting the flow. Tunnelling between modes gives 54% of it, or 0.63 W/(m K), which is left out of the shares of the heat above. Our own correction for the longest sound waves, which phono3py's mesh samples poorly, gives 8% of the conductivity. In grains of 100 nm, whose walls scatter every phonon, it is 1.13 W/(m K), or 96% as much. That includes 0.63 W/(m K) of tunnelling, which was calculated again with the walls' scattering added to the modes' widths. Of the heat in those grains, tunnelling aside, half is carried below 59 cm⁻¹ and nine tenths below 443, and the lowest three branches carry 62%. With tunnelling, the conductivity within such a grain is 1.20 W/(m K) along a, 0.88 along b and 1.31 along c. Tunnelling isn't calculated again for the mean values without four-phonon scattering and with one isotope of each element, but is held at 0.63 W/(m K).", "By the fitted force constants, the lowest optical mode at Γ is 61 cm⁻¹, with 49% of its kinetic energy on O (18% on O1 and 13% on O4), 32% on Cu and 14% on P; and the lowest mode of the waves that double the cell, at q = (0, 0, 1/2), is 46 cm⁻¹, with 37% of its kinetic energy on Cu, 36% on O (10% on O1), 16% on P and 12% on Na. A mode can be low because its atoms are heavy, so these shares needn't show which atom is held most loosely.", "At 600 K its phonons are strongly damped. Heat then also shifts their frequencies, which is left out, and can change the value by a third or more.", "A separate calculation of its harmonic spectrum, by frozen waves, found no imaginary mode at its own wavevectors.", "The remaining notes are on the crystal's structure and ground state.", "The crystal lies 6 meV per atom above another structure of this formula, a measured one (COD 2001497) in space group P2_1/c.", "Without a U, the gap in r²SCAN of a compound with moments on an open d shell can be several times too narrow."]}, "run_times": {"this_property": ["Drawing of randomly displaced supercells: 3 s on 4 vCPUs (AMD EPYC).", "r²SCAN single point, 74 runs (spin-polarised): from 20 s (84 atoms, 8 k-points) to 3.1 min (140 atoms, 12 k-points) on 16 vCPUs, summing to 72 min.", "PBEsol+U single point, 2 runs (28 atoms, 36 k-points, spin-polarised): 32 to 38 s each on 4 vCPUs (Intel Xeon).", "PBEsol+U single point (28 atoms, 108 k-points, spin-polarised): 37 s on 16 vCPUs (Intel Xeon).", "PBEsol+U search for the lowest filling of the orbitals (28 atoms, 12 k-points, spin-polarised, light settings): 45 s on 4 vCPUs (Intel Xeon).", "PBEsol+U relaxation (28 atoms, 36 k-points, spin-polarised, 7 steps): 45 s on 16 vCPUs (Intel Xeon).", "PBEsol+U single point with band energies, 2 runs (28 atoms, 108 k-points, spin-polarised): 24 s (bands at 19 k-points) and 77 s (bands at 75 k-points) on 16 vCPUs.", "PBEsol+U DFPT permittivity and Born charges with their ground state (28 atoms, 54 k-points, further k-points of its own for the field's response, spin-polarised): 1.9 min on 16 vCPUs (AMD EPYC).", "phono3py and FourPhonon, phonon Boltzmann transport with three-phonon scattering and randomly sampled four-phonon processes, after a fit of force constants to given forces (28 atoms, 225 three-phonon q-points): 7.0 min on 16 vCPUs (Intel Xeon).", "Together these used 22 vCPU-hours."]}}